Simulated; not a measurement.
{"material": "Pnma TiB(001) on P6/mmm HfB₂(10-11)", "family": "joints between two conductors", "design": {"substrate": "HfB2", "film": "TiB", "fit": 1}, "method": "One abrupt interface between two stoichiometric slabs in vacuum, at 0 K, with the film strained to the substrate. Indices are on the axes of each space group's standard setting. Each crystal was relaxed beforehand in r²SCAN+rVV10 in VASP. The learned potential PET-MAD ranked its faces and endings, and with D3 chose the arrangement, and but for magnetic metals and some other magnets set the film's thinning and inner displacements and each slab's far face, which DFT holds as they are. r²SCAN+rVV10 in our DFT code (PAW, 480 eV, dipole correction) relaxed up to 6 Å on each side of the interface, and the same atoms of each slab alone, for up to three pairs of endings. The values are those of the pair with the highest work of separation less the cost of its two cuts, which is the potential's less what the bare slabs gain in DFT.", "check_against_measurements": {"summary": "The works were compared with published values for 30 pairs. The 6 pairs of solid elements, whose values rest on estimated surface energies, were 0.27 J/m² off (root mean square), but the 24 of a metal on a carbide, nitride or boride, mostly measured as liquid drops and then raised by 28% (the median by which the solid metals' calculated surface energies exceed their liquids' measured surface tensions), were 1.3 J/m² too high on average, and their differences hardly beat predicting none (1.15 against 1.26 J/m²). The work functions of 41 faces, nearly all of elements, were 0.31 eV off, and 0.11 eV too low on average. Works between other compounds, and the distance, are unchecked. About a fifth of the library was added after this comparison: most of its magnets, ordered alloys and semimetals, every crystal of over 24 atoms, and those with Pr, Nd or a noble gas.", "properties": {"work of separation": {"bar": "missed, with an error in a change of 1.18 J/m², against a bar of 0.45 and 1.44 for predicting no change", "least_change_taken_as_resolved": "1.45 J/m²"}, "contact potential": {"bar": "missed, with an error in a change of 0.41 eV, against a bar of 0.30 and 0.82 for predicting no change", "least_change_taken_as_resolved": "0.45 eV"}}}, "warnings": ["Nothing tests how far the two crystals would react in time, or whether this interface could be grown. Other faces, endings or oxygen contents can give very different values."], "substrate": {"formula": "HfB2", "space_group": "P6/mmm", "lattice_lengths_A": [3.133, 3.133, 3.475], "face": "(10-11)", "cells_in_the_ending": 1, "outer_planes_before_relaxing": "B, Hf at 0.4 Å, B at 0.7 Å, B at 2.1 Å", "on_the_relaxed_bare_face": "each element's outermost atom lies at a depth of 0.0 Å for B and 0.2 Å for Hf", "bare_work_function_eV": 4.35}, "film": {"formula": "TiB", "space_group": "Pnma", "lattice_lengths_A": [6.101, 3.047, 4.554], "face": "(001)", "cells_in_the_ending": 1, "outer_planes_before_relaxing": "TiB, TiB at 1.3 Å, TiB at 2.3 Å", "on_the_relaxed_bare_face": "each element's outermost atom lies at a depth of 0.0 Å for Ti and 0.1 Å for B", "note": "The lattice lengths are the unstrained crystal's, and the bare levels the strained film's.", "bare_work_function_eV": 3.69}, "fit": "3 cells of TiB(001) on 4 of HfB₂(10-11), with [100] along [1-210], in 55.2 Å² and 144 atoms; the film is strained by +2.7% and −3.5% in the plane and +0.0% along its normal", "values": {"work_of_separation_J_per_m2": 3.8, "shortest_distance_across_A": 1.81, "contact_potential_eV": -0.66}, "standard_errors": {}, "definitions": {"work_of_separation_J_per_m2": "The energy to part the interface into two relaxed slabs, with the film still strained.", "shortest_distance_across_A": "The shortest distance between an atom of the substrate and one of the film.", "contact_potential_eV": "The film's work function less the substrate's, on the bare faces that join."}, "search": ["the learned potential PET-MAD, with D3's dispersion, relaxed 30 placings of 3 pairs of endings, and has a work of separation of 4.50 J/m² for this one", "HfB₂ ends, before relaxing and in one cell of its face, in B, Hf at 0.4 Å, B at 0.7 Å, B at 2.1 Å", "TiB ends, before relaxing and in one cell of its face, in TiB, TiB at 1.3 Å, TiB at 2.3 Å"], "other_endings": ["in the same DFT with TiB ending in TiB, TiB at 1.1 Å, TiB at 2.3 Å, which ranks 0.51 J/m² behind: contact potential −0.56 eV and work of separation 3.35 J/m², with a bare work function of 3.78 eV for TiB and B–B nearest across (its joined cell's furthest atom, of Ti, moved 0.39 Å)", "in the same DFT with TiB ending in B, TiB at 1.0 Å, TiB at 2.2 Å, which ranks 0.65 J/m² behind: contact potential −0.57 eV and work of separation 3.45 J/m², with a bare work function of 3.78 eV for TiB and B–B nearest across (its joined cell's furthest atom, of B, moved 0.49 Å)"], "bonding": "shortest distance across 1.81 Å (B–B, the film's atom first); contacts within 1.17 times their covalent radii and 0.7 Å of both atoms' shortest: B–B 5.4 per nm² at 1.81–1.87 Å, Ti–B 16.3 per nm² at 2.25–2.68 Å, B–Hf 5.4 per nm² at 2.38–2.55 Å, Ti–Hf 5.4 per nm² at 2.58–3.17 Å", "structure": {"cell_A": [[-6.266, 0.0, 0.0], [0.0, -8.818, 0.0], [0.0, 0.0, 38.4]], "symbols": "B Hf B B Hf B B Hf B B Hf B B Hf B B Hf B B Hf B B Hf B B Hf B B Hf B B Hf B B Hf B B Hf B B Hf B B Hf B B Hf B B Hf B B Hf B B Hf B B Hf B B Hf B B Hf B B Hf B B Hf B B Ti Ti B B Ti Ti B B Ti Ti B B Ti Ti B B Ti Ti B B Ti Ti B B Ti Ti B B Ti Ti B B Ti Ti B B Ti Ti B B Ti Ti B B Ti Ti B B Ti Ti B B Ti Ti B B Ti Ti B B Ti Ti B B Ti Ti B B Ti Ti B", "substrate_atoms": 72, "positions_from_the_learned_potential_A": [[-4.7, -2.13, 6.51], [-3.13, -3.98, 6.77], [-3.13, -1.51, 6.99], [-3.13, -0.36, 8.52], [-4.7, -2.28, 8.91], [-3.13, -4.2, 9.21], [-3.13, -3.08, 10.66], [-3.13, -0.59, 11.01], [-4.7, -2.53, 11.36], [-4.7, -1.41, 12.79], [-3.13, -3.35, 13.15], [-3.13, -0.86, 13.47], [-4.7, -4.16, 14.95], [-4.71, -1.68, 15.25], [-3.14, -3.61, 15.66], [-3.16, -2.45, 17.04], [-4.73, -4.35, 17.49], [-4.72, -1.86, 17.7], [-1.56, -2.13, 6.51], [-6.26, -3.98, 6.77], [-6.26, -1.51, 6.99], [-6.27, -0.36, 8.52], [-1.57, -2.28, 8.91], [-0.0, -4.2, 9.21], [-6.27, -3.08, 10.66], [-0.0, -0.59, 11.01], [-1.57, -2.53, 11.36], [-1.57, -1.41, 12.79], [-0.0, -3.34, 13.15], [-6.27, -0.86, 13.48], [-1.57, -4.16, 14.94], [-1.56, -1.68, 15.25], [-0.01, -3.61, 15.68], [-0.01, -2.42, 17.12], [-1.57, -4.35, 17.47], [-1.59, -1.81, 17.78], [-3.13, -6.54, 6.51], [-1.57, -8.39, 6.77], [-1.56, -5.92, 6.99], [-1.57, -4.77, 8.52], [-3.13, -6.69, 8.91], [-1.57, -8.6, 9.21], [-1.57, -7.49, 10.66], [-1.57, -5.0, 11.01], [-3.13, -6.93, 11.36], [-3.13, -5.82, 12.79], [-1.56, -7.74, 13.12], [-1.56, -5.27, 13.51], [-3.13, -8.55, 14.84], [-3.14, -6.08, 15.28], [-1.54, -8.01, 15.55], [-1.55, -6.89, 16.94], [-3.08, -0.0, 17.15], [-3.08, -6.43, 17.74], [-6.26, -6.54, 6.51], [-4.7, -8.39, 6.77], [-4.7, -5.92, 6.99], [-4.7, -4.77, 8.52], [-0.0, -6.69, 8.91], [-4.7, -8.6, 9.21], [-4.7, -7.49, 10.66], [-4.7, -5.0, 11.01], [-6.27, -6.93, 11.36], [-0.0, -5.82, 12.79], [-4.7, -7.74, 13.12], [-4.7, -5.27, 13.5], [-6.26, -8.56, 14.88], [-6.25, -6.08, 15.3], [-4.71, -8.01, 15.58], [-4.68, -6.95, 17.16], [-0.01, -8.78, 17.37], [-0.04, -6.38, 17.9], [-1.12, -5.25, 31.77], [-5.77, -6.72, 31.89], [-2.56, -6.71, 30.9], [-4.42, -5.24, 30.64], [-4.75, -6.71, 29.78], [-0.32, -5.24, 29.63], [-3.45, -5.24, 28.51], [-1.63, -6.71, 28.39], [-1.27, -5.24, 27.48], [-5.69, -6.71, 27.39], [-2.58, -6.72, 26.23], [-4.41, -5.25, 26.14], [-4.78, -6.71, 25.22], [-0.34, -5.25, 25.14], [-3.48, -5.24, 23.97], [-1.64, -6.72, 23.89], [-1.28, -5.23, 23.03], [-5.73, -6.7, 22.88], [-2.54, -6.75, 21.77], [-4.41, -5.21, 21.65], [-4.7, -6.7, 20.88], [-0.16, -5.32, 20.22], [-3.2, -5.34, 19.69], [-1.69, -7.29, 18.71], [-1.12, -8.18, 31.77], [-5.77, -0.84, 31.89], [-2.56, -0.84, 30.9], [-4.42, -8.18, 30.64], [-4.75, -0.84, 29.78], [-0.32, -8.18, 29.63], [-3.45, -8.18, 28.51], [-1.63, -0.83, 28.39], [-1.27, -8.18, 27.48], [-5.69, -0.84, 27.39], [-2.58, -0.84, 26.23], [-4.41, -8.18, 26.14], [-4.78, -0.83, 25.22], [-0.34, -8.18, 25.14], [-3.48, -8.19, 23.96], [-1.66, -0.83, 23.87], [-1.26, -8.2, 22.95], [-5.74, -0.88, 22.82], [-2.51, -0.83, 21.63], [-4.41, -8.21, 21.69], [-4.73, -0.82, 20.79], [-0.32, -8.15, 20.55], [-3.93, -8.07, 19.45], [-1.73, -0.5, 19.13], [-1.12, -2.31, 31.77], [-5.77, -3.78, 31.89], [-2.56, -3.77, 30.9], [-4.42, -2.31, 30.64], [-4.75, -3.77, 29.78], [-0.32, -2.31, 29.63], [-3.45, -2.3, 28.51], [-1.63, -3.77, 28.39], [-1.27, -2.31, 27.48], [-5.69, -3.78, 27.39], [-2.58, -3.78, 26.23], [-4.41, -2.31, 26.14], [-4.78, -3.77, 25.22], [-0.34, -2.31, 25.14], [-3.5, -2.31, 23.95], [-1.64, -3.77, 23.9], [-1.31, -2.3, 23.06], [-5.75, -3.75, 22.78], [-2.5, -3.74, 21.73], [-4.4, -2.32, 21.49], [-4.67, -3.8, 20.64], [-0.05, -2.24, 19.7], [-3.27, -2.31, 19.38], [-1.63, -3.82, 19.74]], "relaxed_positions_A": [[-4.7, -2.13, 6.51], [-3.13, -3.98, 6.77], [-3.13, -1.51, 6.99], [-3.13, -0.36, 8.52], [-4.7, -2.28, 8.91], [-3.13, -4.2, 9.21], [-3.13, -3.08, 10.66], [-3.13, -0.59, 11.01], [-4.7, -2.53, 11.36], [-4.7, -1.41, 12.79], [-3.13, -3.34, 13.16], [-3.13, -0.85, 13.48], [-4.7, -4.15, 14.97], [-4.71, -1.67, 15.27], [-3.13, -3.6, 15.68], [-3.15, -2.44, 17.08], [-4.73, -4.34, 17.49], [-4.71, -1.84, 17.73], [-1.56, -2.13, 6.51], [-6.26, -3.98, 6.77], [-6.26, -1.51, 6.99], [-6.27, -0.36, 8.52], [-1.57, -2.28, 8.91], [-0.0, -4.2, 9.21], [-6.27, -3.08, 10.66], [0.0, -0.59, 11.01], [-1.57, -2.53, 11.36], [-1.57, -1.41, 12.79], [-0.0, -3.34, 13.16], [-6.27, -0.85, 13.48], [-1.57, -4.15, 14.96], [-1.56, -1.67, 15.27], [-0.01, -3.59, 15.69], [-0.01, -2.41, 17.16], [-1.56, -4.33, 17.5], [-1.59, -1.8, 17.81], [-3.13, -6.54, 6.51], [-1.57, -8.39, 6.77], [-1.56, -5.92, 6.99], [-1.57, -4.77, 8.52], [-3.13, -6.69, 8.91], [-1.57, -8.6, 9.21], [-1.57, -7.49, 10.66], [-1.57, -5.0, 11.01], [-3.13, -6.93, 11.36], [-3.13, -5.82, 12.79], [-1.56, -7.74, 13.13], [-1.56, -5.26, 13.51], [-3.13, -8.55, 14.86], [-3.14, -6.07, 15.3], [-1.54, -7.99, 15.57], [-1.55, -6.86, 16.97], [-3.08, 0.01, 17.19], [-3.08, -6.4, 17.77], [-6.26, -6.54, 6.51], [-4.7, -8.39, 6.77], [-4.7, -5.92, 6.99], [-4.7, -4.77, 8.52], [-0.0, -6.69, 8.91], [-4.7, -8.6, 9.21], [-4.7, -7.49, 10.66], [-4.7, -5.0, 11.01], [-6.27, -6.93, 11.36], [0.0, -5.82, 12.79], [-4.7, -7.74, 13.13], [-4.7, -5.25, 13.5], [-6.25, -8.56, 14.91], [-6.25, -6.07, 15.32], [-4.7, -7.99, 15.6], [-4.69, -6.93, 17.19], [-0.01, -8.76, 17.41], [-0.03, -6.33, 17.87], [-1.15, -5.24, 31.84], [-5.8, -6.71, 31.95], [-2.59, -6.71, 30.97], [-4.44, -5.24, 30.71], [-4.78, -6.71, 29.84], [-0.35, -5.24, 29.7], [-3.48, -5.24, 28.58], [-1.66, -6.71, 28.46], [-1.3, -5.24, 27.55], [-5.72, -6.71, 27.46], [-2.6, -6.71, 26.3], [-4.43, -5.24, 26.2], [-4.8, -6.71, 25.29], [-0.37, -5.24, 25.2], [-3.52, -5.23, 24.03], [-1.68, -6.72, 23.96], [-1.31, -5.24, 23.1], [-5.77, -6.69, 22.93], [-2.55, -6.74, 21.82], [-4.42, -5.21, 21.71], [-4.72, -6.7, 20.95], [-0.16, -5.35, 20.2], [-3.21, -5.34, 19.75], [-1.7, -7.2, 18.75], [-1.15, -8.18, 31.84], [-5.8, -0.84, 31.95], [-2.59, -0.83, 30.97], [-4.44, -8.18, 30.71], [-4.78, -0.83, 29.84], [-0.35, -8.18, 29.7], [-3.48, -8.18, 28.58], [-1.66, -0.83, 28.46], [-1.3, -8.18, 27.55], [-5.72, -0.83, 27.46], [-2.6, -0.84, 26.3], [-4.43, -8.18, 26.2], [-4.8, -0.83, 25.29], [-0.37, -8.18, 25.2], [-3.51, -8.19, 24.03], [-1.69, -0.83, 23.94], [-1.29, -8.19, 23.03], [-5.78, -0.88, 22.89], [-2.55, -0.83, 21.7], [-4.43, -8.2, 21.76], [-4.77, -0.82, 20.86], [-0.34, -8.15, 20.6], [-3.99, -8.09, 19.5], [-1.74, -0.53, 19.18], [-1.15, -2.3, 31.84], [-5.8, -3.77, 31.95], [-2.59, -3.77, 30.97], [-4.44, -2.3, 30.71], [-4.78, -3.77, 29.84], [-0.35, -2.3, 29.7], [-3.48, -2.3, 28.58], [-1.66, -3.77, 28.46], [-1.3, -2.3, 27.55], [-5.72, -3.77, 27.46], [-2.6, -3.78, 26.3], [-4.43, -2.3, 26.2], [-4.8, -3.77, 25.29], [-0.37, -2.3, 25.2], [-3.54, -2.31, 24.01], [-1.68, -3.77, 23.98], [-1.34, -2.3, 23.12], [-5.81, -3.76, 22.83], [-2.52, -3.74, 21.81], [-4.41, -2.32, 21.55], [-4.66, -3.8, 20.69], [-0.05, -2.23, 19.75], [-3.27, -2.32, 19.43], [-1.63, -3.83, 19.83]], "largest_force_eV_per_A": 0.035}, "run_times": ["structure search with the learned potential PET-MAD and D3 (144 atoms): 210 s on 16 vCPUs (AMD EPYC).", "r²SCAN+rVV10 relaxation of a slab in our DFT code, 7 runs (72 to 144 atoms): 79 to 1,178 s each on 16 vCPUs (Intel Xeon).", "r²SCAN+rVV10 single point of a slab in our DFT code, 7 runs (72 to 144 atoms): 55 to 645 s each on 16 vCPUs (AMD EPYC, Intel Xeon)."]}